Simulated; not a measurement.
{"formula": "TaMoIrPt", "space_group": "Pmmm", "property": "plasma frequency and Fermi velocity", "method": {"name": "r²SCAN", "program": "The DFT code and BoltzTraP2 26.3.1", "known_error": "In our tests on 28 metals, its plasma frequencies missed the measured ones by 13% in the median and were mostly too high, most of all in the magnets Fe and FeSn, at 1.7 and 2.6 times the measured."}, "notes": ["BoltzTraP2 interpolated the bands from 510 irreducible k-points. The sums over the Fermi surface are at 300 K, without spin–orbit coupling. The plasma frequency is Drude's, unscreened. All electrons are taken to have one mean free path λ, which isn't calculated. Correlations that make electrons heavier are left out."], "structure": {"cell": {"a": 3.924, "b": 3.931, "c": 3.993}, "sites": [["Ta", "1a", 0, 0, 0], ["Mo", "1f", 0.5, 0.5, 0], ["Ir", "1d", 0.5, 0, 0.5], ["Pt", "1g", 0, 0.5, 0.5]], "relaxed_in": "r²SCAN", "starting_structure": "a calculated one from the Alexandria database"}, "values": {"plasma_frequency_eV": 6.21, "rms_fermi_velocity_1e5_m_per_s": 7.3, "resistivity_times_mean_free_path_1e-16_ohm_m2": 9.69, "lowest_plasma_frequency_eV": 6.0, "highest_plasma_frequency_eV": 6.38, "resistivity_times_mean_free_path_along_best_axis_1e-16_ohm_m2": 9.36, "resistivity_times_mean_free_path_along_worst_axis_1e-16_ohm_m2": 10.3}, "ground_state": {"method": "r²SCAN", "program": "dft", "energy_above_hull_meV_per_atom": 25, "magnetic_order": "none"}, "notes_on_the_results": {"notes": ["The plasma frequency is 6.38 eV along c, 6.24 along b and 6.00 along a, with a root mean square of 6.21. On their own k-mesh, these sums have 0.43 states per eV and atom at the Fermi level.", "The resistivity times λ is 9.36 × 10⁻¹⁶ Ω m² along b, 9.43 along c and 10.3 along a, with a harmonic mean of 9.69."]}, "run_times": {"this_property": ["r²SCAN single point with band energies, 3 runs (4 atoms, 686 k-points): from 12 s (bands at 200 k-points) to 16 s (bands at 510 k-points) on 4 vCPUs (AMD EPYC), summing to 41 s.", "BoltzTraP2, band interpolation and Boltzmann transport, 2 runs (4 atoms, 6 bands): 12 s (200 irreducible k-points) and 15 s (510 irreducible k-points) on 4 vCPUs (AMD EPYC).", "Together these used 4.5 vCPU-minutes."]}}